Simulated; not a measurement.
{"formula": "K2SnSi3O9", "space_group": "P6_3/m", "property": "band gap", "method": {"name": "HSE06, without phonons or spin–orbit coupling, but for the values that name the coupling", "program": "dft", "known_error": "In our tests on crystals other than halides to which it gave 4 to 6 eV, HSE06 missed 14 measured band gaps by 0.4 eV on average, nearly always too narrow, and 28 edges of absorption by as much, either way."}, "notes": ["The change that spin–orbit coupling makes to the gap is from HSE06 made self-consistent with it."], "structure": {"cell": {"a": 6.871, "c": 10.054}, "sites": [["K", "4f", "1/3", "2/3", 0.0553], ["Sn", "2b", 0, 0, 0], ["Si", "6h", 0.382, 0.1261, 0.25], ["O", "6h", 0.4856, 0.3996, 0.25], ["O", "12i", 0.0155, 0.762, 0.6137]], "relaxed_in": "r²SCAN", "starting_structure": "a measured one from the Crystallography Open Database"}, "values": {"band_gap_eV": 5.95, "gap_type": "indirect", "valence_top_at": "M", "conduction_bottom_at": "Γ", "least_direct_gap_eV": 6.26, "least_direct_gap_at": "Γ", "band_gap_with_spin_orbit_eV": 5.95, "least_direct_gap_with_spin_orbit_eV": 6.26}, "ground_state": {"method": "r²SCAN", "program": "dft", "energy_above_hull_meV_per_atom": 0, "band_gap_eV": 4.86, "band_gap_with_spin_orbit_eV": 4.86, "magnetic_order": "none"}, "run_times": {"this_property": ["HSE06 single point with band energies, 2 runs (30 atoms, 18 k-points): 17 s (bands at 1 k-point) and 25 s (bands at 2 k-points) on 16 vCPUs.", "HSE06+SOC single point with band energies (30 atoms, 18 k-points, bands at 1 k-point): 74 s on 32 vCPUs (AMD EPYC).", "Together these used 51 vCPU-minutes."]}}